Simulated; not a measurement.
{"formula": "KSnBrF2", "space_group": "P2_1/m", "property": "band gap", "method": {"name": "HSE06, without phonons or spin–orbit coupling, but for the values that name the coupling", "program": "dft"}, "notes": ["HSE06's band edges were sought on its k-mesh, at points where the ground state's bands lie at or near their edges, and where its own levels pointed to a narrower gap. So a place that symmetry doesn't fix is usually taken from those bands, and is only rough.", "The change that spin–orbit coupling makes to the gap is from HSE06 made self-consistent with it.", "Coordinates of k are in the reciprocal axes of the conventional cell."], "values": {"band_gap_eV": 4.53, "gap_type": "indirect", "valence_top_at": "near k = (0.3, 0, 0.31)", "conduction_bottom_at": "zone-boundary point k = (0, 0, 0.5)", "least_direct_gap_eV": 4.66, "least_direct_gap_at": "near k = (0.18, 0, 0.4)", "band_gap_with_spin_orbit_eV": 4.49, "least_direct_gap_with_spin_orbit_eV": 4.61}, "structure": {"cell": {"a": 6.869, "b": 4.318, "c": 8.057, "beta": 99.53}, "sites": [["K", "2e", 0.1839, 0.25, 0.4082], ["Sn", "2e", 0.2016, 0.25, 0.9165], ["Br", "2e", 0.6192, 0.25, 0.3084], ["F", "2e", 0.9472, 0.25, 0.0663], ["F", "2e", 0.9967, 0.25, 0.701]], "relaxed_in": "r²SCAN+rVV10", "starting_structure": "a calculated one from the Alexandria database"}, "ground_state": {"method": "r²SCAN+rVV10", "program": "dft", "energy_above_hull_meV_per_atom": 19, "band_gap_eV": 3.88, "band_gap_with_spin_orbit_eV": 3.84, "magnetic_order": "none"}, "notes_on_the_results": {"notes": ["At their nearest, the two edges' k-points lie 0.30 Å⁻¹ apart."], "on_the_method": {"known_error": "In our tests on ten ionic halides to which it gave 4 to 6 eV, HSE06 was 1.1 to 2.6 eV narrower than the measured band gap."}}, "run_times": {"this_property": ["HSE06 single point with band energies, 2 runs (10 atoms): 9 s (18 k-points, bands at 3 k-points) and 13 s (30 k-points, bands at 11 k-points) on 16 vCPUs (Intel Xeon).", "HSE06+SOC single point with band energies (10 atoms, 18 k-points, bands at 3 k-points): 41 s on 16 vCPUs (AMD EPYC).", "Together these used 17 vCPU-minutes."]}}